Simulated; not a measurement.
{"material": "I4/mcm CoSn₂(101) on P4/mmm BaNb₄O₆(001)", "family": "joints between two conductors", "design": {"substrate": "BaNb4O6", "film": "CoSn2", "fit": 1}, "method": "One abrupt interface between two stoichiometric slabs in vacuum, at 0 K, with the film strained to the substrate. Indices are on the axes of each space group's standard setting. Each crystal was relaxed beforehand in r²SCAN+rVV10 in VASP. The learned potential PET-MAD ranked its faces and endings, and with D3 chose the arrangement, and but for magnetic metals and some other magnets set the film's thinning and inner displacements and each slab's far face, which DFT holds as they are. r²SCAN+rVV10 in our DFT code (PAW, 480 eV, dipole correction) relaxed up to 6 Å on each side of the interface, and the same atoms of each slab alone, for up to three pairs of endings. The values are those of the pair with the highest work of separation less the cost of its two cuts, which is the potential's less what the bare slabs gain in DFT.", "check_against_measurements": {"summary": "The works were compared with published values for 30 pairs. The 6 pairs of solid elements, whose values rest on estimated surface energies, were 0.27 J/m² off (root mean square), but the 24 of a metal on a carbide, nitride or boride, mostly measured as liquid drops and then raised by 28% (the median by which the solid metals' calculated surface energies exceed their liquids' measured surface tensions), were 1.3 J/m² too high on average, and their differences hardly beat predicting none (1.15 against 1.26 J/m²). The work functions of 41 faces, nearly all of elements, were 0.31 eV off, and 0.11 eV too low on average. Works between other compounds, and the distance, are unchecked. About a fifth of the library was added after this comparison: most of its magnets, ordered alloys and semimetals, every crystal of over 24 atoms, and those with Pr, Nd or a noble gas.", "properties": {"work of separation": {"bar": "missed, with an error in a change of 1.18 J/m², against a bar of 0.45 and 1.44 for predicting no change", "least_change_taken_as_resolved": "1.45 J/m²"}, "contact potential": {"bar": "missed, with an error in a change of 0.41 eV, against a bar of 0.30 and 0.82 for predicting no change", "least_change_taken_as_resolved": "0.45 eV"}}}, "warnings": ["Nothing tests how far the two crystals would react in time, or whether this interface could be grown. Other faces, endings or oxygen contents can give very different values."], "substrate": {"formula": "BaNb4O6", "space_group": "P4/mmm", "lattice_lengths_A": [4.181, 4.181, 8.195], "face": "(001)", "cells_in_the_ending": 1, "outer_planes_before_relaxing": "NbO₂, Nb₂O at 2.1 Å", "on_the_relaxed_bare_face": "each element's outermost atom lies at a depth of 0.0 Å for O, 0.1 Å for Nb and 6.2 Å for Ba", "bare_work_function_eV": 3.13}, "film": {"formula": "CoSn2", "space_group": "I4/mcm", "lattice_lengths_A": [6.29, 6.29, 5.416], "face": "(101)", "cells_in_the_ending": 1, "outer_planes_before_relaxing": "Sn, Co at 0.3 Å, Sn at 0.7 Å, Sn at 2.1 Å", "on_the_relaxed_bare_face": "each element's outermost atom lies at a depth of 0.0 Å for Sn and 0.5 Å for Co", "note": "The lattice lengths are the unstrained crystal's, and the bare levels the strained film's.", "bare_work_function_eV": 4.44}, "fit": "4 cells of CoSn₂(101) on 6 of BaNb₄O₆(001), with [10-1] along [100], in 104.9 Å² and 204 atoms; the film is strained by +0.7% and −0.3% in the plane and −0.1% along its normal", "values": {"work_of_separation_J_per_m2": 0.91, "shortest_distance_across_A": 2.32, "contact_potential_eV": 1.3}, "standard_errors": {"contact_potential_eV": 0.99, "shortest_distance_across_A": 0.34}, "definitions": {"work_of_separation_J_per_m2": "The energy to part the interface into two relaxed slabs, with the film still strained.", "shortest_distance_across_A": "The shortest distance between an atom of the substrate and one of the film.", "contact_potential_eV": "The film's work function less the substrate's, on the bare faces that join.", "standard_errors": "Rough allowances for tied endings, a field in a slab, charge in r²SCAN's bands or a semimetal's gap on the k-mesh. They aren't statistical, and leave out the method's own error."}, "search": ["the learned potential PET-MAD, with D3's dispersion, relaxed 32 placings of 2 pairs of endings, and has a work of separation of 1.04 J/m² for this one", "BaNb₄O₆ ends, before relaxing and in one cell of its face, in NbO₂, Nb₂O at 2.1 Å", "CoSn₂ ends, before relaxing and in one cell of its face, in Sn, Co at 0.3 Å, Sn at 0.7 Å, Sn at 2.1 Å"], "other_endings": ["in the same DFT with BaNb₄O₆ ending in BaO, NbO₂ at 2.0 Å, which ranks 0.01 J/m² behind: contact potential +3.29 eV and work of separation 0.90 J/m², with a bare work function of 1.15 eV for BaNb₄O₆ and Sn–O nearest across (its joined cell's furthest atom, of Sn, moved 0.40 Å)", "another pair of endings ties with the first, in this ranking or in the potential's alone, so its values could have come first"], "bonding": "shortest distance across 2.32 Å (Co–Nb, the film's atom first); contacts within 1.17 times their covalent radii and 0.7 Å of both atoms' shortest: Co–Nb 3.8 per nm² at 2.32–3.23 Å, Sn–Nb 3.8 per nm² at 3.16–3.43 Å", "structure": {"cell_A": [[8.362, 0.0, 0.0], [0.0, 12.543, 0.0], [0.0, 0.0, 40.96]], "symbols": "Ba O O O Nb Nb Nb O Nb O O Ba O O O Nb Nb Nb O Nb O O Ba O O O Nb Nb Nb O Nb O O Ba O O O Nb Nb Nb O Nb O O Ba O O O Nb Nb Nb O Nb O O Ba O O O Nb Nb Nb O Nb O O Ba O O O Nb Nb Nb O Nb O O Ba O O O Nb Nb Nb O Nb O O Ba O O O Nb Nb Nb O Nb O O Ba O O O Nb Nb Nb O Nb O O Ba O O O Nb Nb Nb O Nb O O Ba O O O Nb Nb Nb O Nb O O Sn Co Sn Sn Co Sn Sn Co Sn Sn Co Sn Sn Co Sn Sn Co Sn Sn Co Sn Sn Co Sn Sn Co Sn Sn Co Sn Sn Co Sn Sn Co Sn Sn Co Sn Sn Co Sn Sn Co Sn Sn Co Sn Sn Co Sn Sn Co Sn Sn Co Sn Sn Co Sn Sn Co Sn Sn Co Sn Sn Co Sn Sn Co Sn", "substrate_atoms": 132, "positions_from_the_learned_potential_A": [[0.0, 0.0, 6.78], [2.09, 2.09, 6.67], [8.36, 2.09, 8.62], [2.09, 12.54, 8.62], [2.09, 2.09, 8.71], [8.36, 2.09, 10.75], [2.09, 0.0, 10.75], [8.36, 12.54, 10.73], [2.09, 2.09, 12.77], [0.0, 2.09, 12.86], [2.09, 0.0, 12.86], [0.0, 0.0, 14.84], [2.09, 2.09, 14.84], [8.35, 2.08, 16.83], [2.09, 12.53, 16.84], [2.09, 2.09, 16.93], [0.08, 2.1, 18.96], [2.09, 0.06, 18.98], [8.36, 0.01, 18.94], [2.09, 2.08, 20.98], [8.32, 2.09, 21.0], [2.1, 12.54, 21.02], [0.0, 4.18, 6.78], [2.09, 6.27, 6.67], [8.36, 6.27, 8.62], [2.09, 4.18, 8.62], [2.09, 6.27, 8.71], [8.36, 6.27, 10.75], [2.09, 4.18, 10.75], [8.36, 4.18, 10.73], [2.09, 6.27, 12.77], [0.0, 6.27, 12.86], [2.09, 4.18, 12.86], [0.0, 4.18, 14.84], [2.09, 6.27, 14.84], [0.01, 6.28, 16.83], [2.09, 4.19, 16.81], [2.09, 6.28, 16.91], [8.29, 6.27, 18.96], [2.09, 4.09, 18.94], [8.36, 4.18, 18.94], [2.07, 6.24, 21.44], [0.03, 6.25, 21.01], [2.09, 4.21, 20.96], [0.0, 8.36, 6.78], [2.09, 10.45, 6.67], [8.36, 10.45, 8.62], [2.09, 8.36, 8.62], [2.09, 10.45, 8.71], [8.36, 10.45, 10.75], [2.09, 8.36, 10.75], [8.36, 8.36, 10.73], [2.09, 10.45, 12.77], [0.0, 10.45, 12.86], [2.09, 8.36, 12.86], [0.0, 8.36, 14.84], [2.09, 10.45, 14.84], [0.0, 10.45, 16.83], [2.09, 8.36, 16.84], [2.09, 10.43, 16.91], [8.36, 10.45, 18.97], [2.09, 8.42, 19.0], [0.0, 8.35, 18.95], [2.12, 10.46, 21.05], [8.35, 10.48, 21.0], [2.09, 8.3, 21.07], [4.18, 0.0, 6.78], [6.27, 2.09, 6.67], [4.18, 2.09, 8.62], [6.27, 12.54, 8.62], [6.27, 2.09, 8.71], [4.18, 2.09, 10.75], [6.27, 0.0, 10.75], [4.18, 12.54, 10.73], [6.27, 2.09, 12.77], [4.18, 2.09, 12.86], [6.27, 0.0, 12.86], [4.18, 0.0, 14.84], [6.27, 2.09, 14.84], [4.19, 2.08, 16.83], [6.27, 0.01, 16.84], [6.27, 2.08, 16.91], [4.1, 2.1, 18.96], [6.27, 12.48, 19.0], [4.18, 0.01, 18.95], [6.28, 2.15, 21.44], [4.21, 2.13, 20.99], [6.28, 0.03, 21.06], [4.18, 4.18, 6.78], [6.27, 6.27, 6.67], [4.18, 6.27, 8.62], [6.27, 4.18, 8.62], [6.27, 6.27, 8.71], [4.18, 6.27, 10.75], [6.27, 4.18, 10.75], [4.18, 4.18, 10.73], [6.27, 6.27, 12.77], [4.18, 6.27, 12.86], [6.27, 4.18, 12.86], [4.18, 4.18, 14.84], [6.27, 6.27, 14.84], [4.17, 6.27, 16.82], [6.28, 4.17, 16.82], [6.28, 6.27, 16.92], [4.27, 6.27, 18.94], [6.27, 4.27, 18.96], [4.18, 4.18, 18.92], [6.27, 6.29, 20.99], [4.1, 6.23, 20.95], [6.26, 4.17, 21.0], [4.18, 8.36, 6.78], [6.27, 10.45, 6.67], [4.18, 10.45, 8.62], [6.27, 8.36, 8.62], [6.27, 10.45, 8.71], [4.18, 10.45, 10.75], [6.27, 8.36, 10.75], [4.18, 8.36, 10.73], [6.27, 10.45, 12.77], [4.18, 10.45, 12.86], [6.27, 8.36, 12.86], [4.18, 8.36, 14.84], [6.27, 10.45, 14.84], [4.18, 10.45, 16.84], [6.27, 8.37, 16.83], [6.27, 10.47, 16.91], [4.2, 10.45, 18.98], [6.27, 8.32, 18.97], [4.18, 8.36, 18.94], [6.26, 10.45, 21.02], [4.19, 10.46, 21.04], [6.27, 8.37, 20.99], [4.67, 1.41, 34.29], [2.74, 12.2, 33.73], [5.12, 10.91, 33.8], [6.83, 0.58, 32.31], [0.9, 12.13, 31.83], [3.41, 0.67, 31.53], [5.01, 11.1, 30.24], [7.5, 12.14, 29.84], [5.84, 1.68, 29.54], [3.22, 0.67, 28.16], [5.73, 12.15, 27.86], [8.23, 0.65, 27.48], [5.65, 1.69, 26.19], [3.95, 12.16, 25.87], [6.4, 11.18, 25.44], [8.08, 0.74, 23.94], [2.11, 12.05, 23.9], [4.4, 0.74, 23.52], [4.67, 7.68, 34.29], [2.74, 5.93, 33.73], [5.12, 4.64, 33.8], [6.83, 6.85, 32.31], [0.9, 5.86, 31.83], [3.41, 6.94, 31.53], [5.01, 4.83, 30.24], [7.5, 5.87, 29.84], [5.84, 7.96, 29.54], [3.23, 6.93, 28.16], [5.74, 5.88, 27.84], [8.24, 6.91, 27.49], [5.66, 7.97, 26.2], [3.94, 5.86, 25.86], [6.4, 4.86, 25.38], [8.08, 7.08, 23.96], [2.16, 5.94, 23.73], [4.57, 7.06, 23.53], [0.49, 4.55, 34.29], [6.92, 2.79, 33.73], [0.94, 1.5, 33.8], [2.65, 3.71, 32.31], [5.08, 2.72, 31.83], [7.6, 3.8, 31.53], [0.83, 1.7, 30.24], [3.32, 2.73, 29.84], [1.66, 4.82, 29.54], [7.41, 3.8, 28.16], [1.55, 2.74, 27.84], [4.05, 3.78, 27.48], [1.48, 4.83, 26.17], [8.11, 2.74, 25.85], [2.2, 1.76, 25.37], [3.88, 3.93, 23.89], [6.31, 2.61, 23.76], [0.29, 3.92, 23.49], [0.49, 10.82, 34.29], [6.92, 9.06, 33.73], [0.94, 7.77, 33.8], [2.65, 9.98, 32.31], [5.08, 9.0, 31.83], [7.6, 10.07, 31.53], [0.83, 7.97, 30.24], [3.32, 9.0, 29.84], [1.66, 11.09, 29.54], [7.41, 10.07, 28.18], [1.56, 9.01, 27.86], [4.05, 10.06, 27.49], [1.48, 11.09, 26.2], [8.16, 8.99, 25.9], [2.26, 8.03, 25.41], [3.9, 10.15, 23.94], [6.33, 9.09, 23.94], [0.25, 10.19, 23.51]], "relaxed_positions_A": [[0.0, 0.0, 6.78], [2.09, 2.09, 6.67], [8.36, 2.09, 8.62], [2.09, 12.54, 8.62], [2.09, 2.09, 8.71], [8.36, 2.09, 10.75], [2.09, 0.0, 10.75], [8.36, 12.54, 10.73], [2.09, 2.09, 12.77], [0.0, 2.09, 12.86], [2.09, 0.0, 12.86], [0.0, 0.0, 14.84], [2.09, 2.09, 14.84], [8.36, 2.08, 16.82], [2.09, 12.54, 16.84], [2.09, 2.09, 16.92], [0.04, 2.1, 18.94], [2.09, 0.03, 18.97], [8.36, 0.01, 18.94], [2.1, 2.08, 20.99], [8.33, 2.09, 20.99], [2.08, 12.54, 21.01], [0.0, 4.18, 6.78], [2.09, 6.27, 6.67], [8.36, 6.27, 8.62], [2.09, 4.18, 8.62], [2.09, 6.27, 8.71], [8.36, 6.27, 10.75], [2.09, 4.18, 10.75], [8.36, 4.18, 10.73], [2.09, 6.27, 12.77], [0.0, 6.27, 12.86], [2.09, 4.18, 12.86], [0.0, 4.18, 14.84], [2.09, 6.27, 14.84], [0.0, 6.27, 16.82], [2.09, 4.19, 16.8], [2.09, 6.28, 16.92], [8.32, 6.27, 18.93], [2.09, 4.14, 18.92], [8.36, 4.18, 18.93], [2.07, 6.24, 21.39], [0.04, 6.25, 20.98], [2.09, 4.19, 20.95], [0.0, 8.36, 6.78], [2.09, 10.45, 6.67], [8.36, 10.45, 8.62], [2.09, 8.36, 8.62], [2.09, 10.45, 8.71], [8.36, 10.45, 10.75], [2.09, 8.36, 10.75], [8.36, 8.36, 10.73], [2.09, 10.45, 12.77], [0.0, 10.45, 12.86], [2.09, 8.36, 12.86], [0.0, 8.36, 14.84], [2.09, 10.45, 14.84], [0.0, 10.45, 16.84], [2.09, 8.36, 16.84], [2.09, 10.44, 16.94], [8.37, 10.45, 18.97], [2.09, 8.38, 18.98], [0.01, 8.36, 18.94], [2.11, 10.45, 21.05], [8.36, 10.46, 21.0], [2.09, 8.31, 21.05], [4.18, 0.0, 6.78], [6.27, 2.09, 6.67], [4.18, 2.09, 8.62], [6.27, 12.54, 8.62], [6.27, 2.09, 8.71], [4.18, 2.09, 10.75], [6.27, 0.0, 10.75], [4.18, 12.54, 10.73], [6.27, 2.09, 12.77], [4.18, 2.09, 12.86], [6.27, 0.0, 12.86], [4.18, 0.0, 14.84], [6.27, 2.09, 14.84], [4.19, 2.09, 16.82], [6.27, 0.01, 16.84], [6.27, 2.08, 16.92], [4.15, 2.1, 18.94], [6.28, 12.53, 18.98], [4.19, 0.01, 18.95], [6.29, 2.14, 21.38], [4.23, 2.12, 20.97], [6.27, 0.03, 21.04], [4.18, 4.18, 6.78], [6.27, 6.27, 6.67], [4.18, 6.27, 8.62], [6.27, 4.18, 8.62], [6.27, 6.27, 8.71], [4.18, 6.27, 10.75], [6.27, 4.18, 10.75], [4.18, 4.18, 10.73], [6.27, 6.27, 12.77], [4.18, 6.27, 12.86], [6.27, 4.18, 12.86], [4.18, 4.18, 14.84], [6.27, 6.27, 14.84], [4.18, 6.27, 16.81], [6.27, 4.18, 16.81], [6.27, 6.27, 16.92], [4.22, 6.27, 18.94], [6.27, 4.22, 18.94], [4.18, 4.18, 18.92], [6.29, 6.29, 21.01], [4.11, 6.26, 20.96], [6.27, 4.19, 20.99], [4.18, 8.36, 6.78], [6.27, 10.45, 6.67], [4.18, 10.45, 8.62], [6.27, 8.36, 8.62], [6.27, 10.45, 8.71], [4.18, 10.45, 10.75], [6.27, 8.36, 10.75], [4.18, 8.36, 10.73], [6.27, 10.45, 12.77], [4.18, 10.45, 12.86], [6.27, 8.36, 12.86], [4.18, 8.36, 14.84], [6.27, 10.45, 14.84], [4.18, 10.46, 16.84], [6.27, 8.37, 16.83], [6.27, 10.47, 16.93], [4.18, 10.45, 18.97], [6.27, 8.33, 18.95], [4.18, 8.36, 18.94], [6.25, 10.45, 21.04], [4.19, 10.46, 21.03], [6.27, 8.37, 20.99], [4.58, 1.29, 34.36], [2.65, 12.08, 33.8], [5.04, 10.79, 33.87], [6.74, 0.46, 32.38], [0.82, 12.01, 31.9], [3.33, 0.55, 31.6], [4.93, 10.99, 30.31], [7.41, 12.02, 29.91], [5.75, 1.57, 29.61], [3.14, 0.55, 28.21], [5.64, 12.03, 27.92], [8.13, 0.53, 27.53], [5.56, 1.55, 26.18], [3.86, 12.04, 25.9], [6.29, 11.04, 25.46], [7.97, 0.63, 24.0], [2.0, 11.9, 23.9], [4.23, 0.73, 23.5], [4.58, 7.57, 34.36], [2.65, 5.81, 33.8], [5.04, 4.52, 33.87], [6.74, 6.73, 32.38], [0.82, 5.74, 31.9], [3.33, 6.82, 31.6], [4.93, 4.72, 30.31], [7.41, 5.75, 29.91], [5.75, 7.84, 29.61], [3.15, 6.82, 28.19], [5.66, 5.76, 27.91], [8.16, 6.79, 27.52], [5.59, 7.83, 26.2], [3.88, 5.73, 25.89], [6.31, 4.7, 25.4], [7.97, 6.95, 23.94], [2.12, 5.86, 23.67], [4.48, 6.98, 23.51], [0.4, 4.43, 34.36], [6.83, 2.68, 33.8], [0.86, 1.39, 33.87], [2.56, 3.6, 32.38], [5.0, 2.61, 31.9], [7.51, 3.68, 31.6], [0.74, 1.58, 30.31], [3.23, 2.62, 29.91], [1.57, 4.7, 29.61], [7.33, 3.69, 28.2], [1.47, 2.62, 27.91], [3.97, 3.66, 27.52], [1.41, 4.69, 26.16], [8.03, 2.62, 25.9], [2.09, 1.6, 25.43], [3.77, 3.82, 23.9], [6.23, 2.46, 23.69], [0.2, 3.84, 23.47], [0.4, 10.7, 34.36], [6.83, 8.95, 33.8], [0.86, 7.66, 33.87], [2.56, 9.87, 32.38], [5.0, 8.88, 31.9], [7.51, 9.96, 31.6], [0.74, 7.85, 30.31], [3.23, 8.89, 29.91], [1.57, 10.97, 29.61], [7.33, 9.95, 28.2], [1.46, 8.9, 27.92], [3.96, 9.94, 27.53], [1.39, 10.94, 26.21], [8.07, 8.85, 25.89], [2.16, 7.89, 25.41], [3.8, 10.05, 23.97], [6.23, 8.96, 23.9], [0.11, 10.15, 23.49]], "largest_force_eV_per_A": 0.083}, "run_times": ["structure search with the learned potential PET-MAD and D3 (204 atoms): 440 s on 16 vCPUs (AMD EPYC).", "r²SCAN+rVV10 relaxation of a slab in our DFT code, 5 runs (72 to 204 atoms): 68 to 1,860 s each on 16 vCPUs (AMD EPYC, Intel Xeon).", "r²SCAN+rVV10 single point of a slab in our DFT code, 2 runs (204 atoms): 293 to 393 s each on 60 vCPUs (AMD EPYC, Intel Xeon).", "r²SCAN+rVV10 single point of a slab in our DFT code, 3 runs (72 to 132 atoms): 115 to 316 s each on 16 vCPUs (AMD EPYC, Intel Xeon)."]}